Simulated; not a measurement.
{"formula": "RbPbMn2Cl8", "space_group": "P-3", "property": "effective masses", "method": {"name": "r²SCAN+U+rVV10 without spin–orbit coupling or phonons, as the bare bands' conductivity masses, averaged over each edge's carriers at 300 K", "program": "The DFT code and BoltzTraP2 26.3.1"}, "notes": ["A carrier's mass is the harmonic mean over directions.", "The distance to the next band is the least at one k-point, among the states within 0.1 eV of the edge.", "A density-of-states mass is that of one band with both spins which would hold as many carriers.", "The moments are held in their order, which a real crystal may have lost at 300 K. Another order, even of nearly the same energy, can halve or double a heavy mass.", "These masses can depend strongly on the U, and with the same U two codes differed by a quarter in one of our tests. Real carriers in such a crystal may hop as small polarons, which are left out.", "Coordinates of k are in the reciprocal axes of the conventional cell.", "The remaining notes are on the crystal's structure and ground state.", "In our tests on five chlorides and bromides, the gap in r²SCAN with a U was up to 1.5 eV too narrow.", "r²SCAN+U+rVV10 can choose the wrong magnetic order, or give one to a crystal that really has none."], "caution": "Some of these results are doubtful; see the notes after them.", "values": {"electron_mass_mₑ": 0.82, "electron_masses_by_direction_mₑ": {"in the ab plane": 1.3, "along c": 0.48}, "electron_density_of_states_mass_mₑ": 0.53, "effective_density_of_conduction_states_at_300_K_per_cm3": 9.6e+18, "conduction_bottom_at": "Γ", "distance_to_the_next_conduction_band_of_its_spin_eV": 4.74, "distance_to_the_conduction_bottom_of_the_other_spin_eV": 4.02, "hole_mass_mₑ": 5.2, "hole_masses_by_direction_mₑ": {"in the ab plane": 5.5, "along c": 4.8}, "hole_density_of_states_mass_mₑ": 6.5, "effective_density_of_valence_states_at_300_K_per_cm3": 4.2e+20, "valence_top_at": "near k = (0.67, −0.33, 0.47)", "distance_to_the_next_valence_band_of_its_spin_eV": 0.0, "distance_to_the_valence_top_of_the_other_spin_eV": 0.21}, "structure": {"cell": {"a": 6.458, "c": 9.37}, "sites": [["Rb", "1a", 0, 0, 0], ["Pb", "1b", 0, 0, 0.5], ["Mn", "2d", "1/3", "2/3", 0.2419], ["Cl", "2d", "1/3", "2/3", -0.0012], ["Cl", "6g", -0.0186, 0.3235, 0.3194]], "relaxed_in": "r²SCAN+U+rVV10 (U = 1.7 eV on Mn)", "starting_structure": "a calculated one from the Alexandria database"}, "ground_state": {"method": "r²SCAN+U+rVV10", "program": "dft", "energy_above_hull_meV_per_atom": 123, "magnetic_order": "ferromagnetic"}, "notes_on_the_results": {"notes": ["HSE06 puts the valence top at M, so the holes' masses may differ from these.", "The gap of these bands, 0.21 eV, is well under HSE06's, 0.62, but HSE06 can overstate the gaps of such compounds, so either may be the nearer.", "The real crystal may be a metal, without these band edges."], "on_the_method": {"known_error": "We have no test on magnets or on bands as narrow as its holes', whose masses depend strongly on the functional and the U, and whose real carriers often hop as small polarons."}}, "run_times": {"this_property": ["r²SCAN+U+rVV10 single point with band energies, 7 runs (12 atoms, 150 k-points, spin-polarised): from 9 s (bands at 1 k-point) to 74 s (bands at 259 k-points) on 16 vCPUs (Intel Xeon), summing to 4.3 min.", "BoltzTraP2, band interpolation and Boltzmann transport (12 atoms, 8 bands, 654 irreducible k-points): 34 s on 4 vCPUs (AMD EPYC).", "Together these used 71 vCPU-minutes."]}}